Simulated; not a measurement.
{"material": "amorphous Hf₅₅Al₄₀Zr₅ oxide", "family": "amorphous high-κ oxides", "design": {"base": "Hf", "second": "Zr", "second_percent": 5, "third": "Al", "third_percent": 40, "fourth": null, "fourth_percent": 0, "nitrogen": 0}, "nominal_atomic_percent": {"Al": 14.29, "Hf": 19.64, "O": 64.29, "Zr": 1.79}, "method": "The learned potential PET-MAD-S 1.6 cooled 6 melts of about 98 atoms (starting temperature 3900 to 4500 K) at 86 to 98 K/ps, with its pressure corrected to DFT's, to 45% of their starting temperature, and then to 300 K in a few ps. r²SCAN+rVV10 then relaxed each glass's atoms and volume at 0 K. Springs kept the hot anions from pairing. So fast a quench leaves more disorder than a real glass has, and the composition may really crystallise or unmix. VASP then calculated the cells in r²SCAN+rVV10 at one k-point, without spin. A cell counts as relaxed if no force is over 0.15 eV/Å. A learned potential proposes how the ions follow a strain or a field, and directions in which it slides are pinned. That can leave one cell's modulus a fifth too high. The moduli are Voigt's averages, an upper bound. Neighbours are counted within 1.32 times the cation's usual distance to its three nearest anions, and their means are over the cations. The mean bond length averages each kind of bond's median. The formation energy is from the elements' crystals and molecules, whose runs had their own cutoff and k-meshes, with no correction. The electrons' responses are plain r²SCAN's. The spectrum is of independent electrons on a finer mesh, with the empty bands raised by HSE06's shift. Tauc's line is fitted where α is 30,000 to 200,000 per cm, and no gap is given where it ends well below the cells' lowest transitions. The index is at 633 nm, from ε∞ in a finite field, with that spectrum's dispersion.", "check_against_measurements": {"summary": "Against measurements on dense films and bulk glasses of oxides and oxynitrides, this method's mean error, and its root-mean-square error in a change, were: density 1% low and 5% (45 cases); Young's modulus 18% low and 21% (29 cases); index 1% high and 3% (34 cases); dielectric constant κ 3% low and 37% (76 cases); Tauc gap 13% low and 23% (31 cases, and 1 with no value). Over amorphous materials of all sorts, they were 1% high and 2% for 50 bond lengths, and 1% high and 13% for 53 coordination numbers. No formation energy or thermal conductivity was compared.", "properties": {"density": {"bar": "met", "least_change_taken_as_resolved": "12%"}, "Young's modulus": {"bar": "missed, with an error in a change of 21% (23% among films), against a bar of 11% and 64% for predicting no change", "least_change_taken_as_resolved": "26%"}, "refractive index": {"bar": "missed, with an error in a change of 4.1% among films, against a bar of 3.5% and 19% for predicting no change", "least_change_taken_as_resolved": "7%"}, "dielectric constant κ": {"bar": "missed, with an error in a change of 37% (45% among films), against a bar of 15% and 90% for predicting no change", "least_change_taken_as_resolved": "57%"}, "Tauc gap": {"bar": "missed, with an error in a change of 23%, against a bar of 9% and 39% for predicting no change", "least_change_taken_as_resolved": "26%"}, "mean bond length": {"bar": "missed, with an error in a change of 2.7% among films, against a bar of 2% and 22% for predicting no change", "least_change_taken_as_resolved": "4%"}, "mean coordination number": {"bar": "missed, with an error in a change of 13% (15% among films), against a bar of 10% and 69% for predicting no change", "least_change_taken_as_resolved": "17%"}}}, "density_g_per_cm3": {"mean": 7.182, "standard_error": 0.024, "cells": 6}, "youngs_modulus_gpa": {"mean": 146.48, "standard_error": 6.246, "cells": 6}, "refractive_index": {"mean": 1.958, "standard_error": 0.007, "cells": 4}, "static_dielectric_constant": {"mean": 15.15, "standard_error": 1.233, "cells": 4}, "tauc_gap_ev": {"mean": 5.582, "standard_error": 0.076, "cells": 4}, "mean_coordination": {"mean": 5.697, "standard_error": 0.054, "cells": 6}, "mean_bond_length_angstrom": {"mean": 2.014, "standard_error": 0.004, "cells": 6}, "formation_energy_ev_per_atom": {"mean": -3.522, "standard_error": 0.006, "cells": 6}, "reuss_lower_bound_on_youngs_modulus_gpa": 115.91, "neighbours": {"Al": {"O": {"number": 4.679, "median_distance_angstrom": 1.811}}, "Hf": {"O": {"number": 6.353, "median_distance_angstrom": 2.109}}, "O": {"Al": {"number": 1.034, "median_distance_angstrom": 1.811}, "Hf": {"number": 1.939, "median_distance_angstrom": 2.109}, "Zr": {"number": 0.189, "median_distance_angstrom": 2.153}}, "Zr": {"O": {"number": 6.545, "median_distance_angstrom": 2.153}}}, "spectrum": {"note": "Near and below the gap it includes the defect states that so fast a quench leaves.", "photon_energy_ev": [4.6, 5.1, 5.6, 6.1, 6.6, 7.1, 7.6, 8.1, 8.6], "epsilon_2": [0.0, 0.001, 0.054, 0.285, 0.967, 2.043, 3.162, 3.944, 4.345]}, "notes_on_the_results": {"remarks": ["HSE06's highest filled and lowest empty levels at Γ, which may be a defect's, lie 5.22, 5.24, 5.40, 5.35 eV apart in the cells. It puts the six levels on each side of the gap 1.14 eV further apart, on average, than r²SCAN does.", "Tauc's line is fitted to the cells' mean r²SCAN spectrum of independent electrons, raised by that much, where α is 30,000 to 200,000 cm⁻¹. α first reaches 10,000 cm⁻¹ at 5.70 eV and 100,000 cm⁻¹ at 6.50 eV.", "The cells' own indices are 1.968, 1.956, 1.969, 1.939, and those cells' mean density is 7.178 g/cm³."]}, "run_times": ["melt and quench on the learned potential PET-MAD-S 1.6 (with VASP's single points, to correct its pressure), 6 runs (98 to 101 atoms): 6,598 to 7,350 s each on 4 vCPUs (AMD EPYC).", "r²SCAN+rVV10 relaxation in VASP, 6 runs (98 to 101 atoms): 212 to 1,112 s each on 16 vCPUs (AMD EPYC, Intel Xeon).", "r²SCAN response to a field in VASP, 4 runs (98 to 101 atoms): 732 to 1,184 s each on 16 vCPUs (AMD EPYC, Intel Xeon).", "r²SCAN+rVV10 force constants in VASP, 4 runs (98 to 101 atoms): 589 to 832 s each on 16 vCPUs (AMD EPYC, Intel Xeon).", "r²SCAN+rVV10 elastic constants in VASP, 6 runs (98 to 101 atoms): 759 to 1,332 s each on 16 vCPUs (AMD EPYC, Intel Xeon).", "HSE06 levels in VASP, 4 runs (98 to 101 atoms): 172 to 254 s each on 16 vCPUs (AMD EPYC, Intel Xeon).", "r²SCAN optical spectrum in VASP, 4 runs (98 to 101 atoms): 576 to 1,096 s each on 16 vCPUs (AMD EPYC, Intel Xeon)."]}